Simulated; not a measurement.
{"formula": "NdCrGe3", "space_group": "P6_3/mmc", "property": "phonon-limited electrical resistivity", "method": {"name": "An attempt at harmonic phonons and their coupling to each spin's electrons by linear response in PBEsol, without spin–orbit coupling, and then at the Boltzmann equation with the spins held as they came out, whose result our own script scales to the converged plasma energies", "program": "our DFT code"}, "notes": ["Magnons and disorder of the spins are left out. They add to the resistivity and mix the two spins' currents, the more so the nearer the ordering temperature is, which isn't calculated here. The 4f electrons of Nd are held in the core, so their moments neither scatter the carriers here nor count in telling which spin is the majority.", "These numbers are for spins that are held in order, which can itself make directions differ. If the real crystal orders only below 300 K, or not at all, then at 300 K its current isn't polarised, and any disordered moments may scatter more than the phonons do.", "It's in PBEsol since we don't run r²SCAN's linear response on magnets.", "The remaining notes are on the crystal's structure and ground state.", "Nd is calculated as trivalent, with its 4f electrons held in the core, so their moment and levels are left out. Its PAW file is pslibrary's, regenerated with an added f projector that was set by agreement with VASP.", "r²SCAN puts the magnetic metals Cr, Fe and Co too low in energy beside many of their compounds, so one that has been made can seem unstable, most of all where that element is among its competing phases.", "r²SCAN can give a metal moments that are too large, or that the real one lacks, and can choose the wrong order."], "caution": "Some of these results are doubtful; see the notes after them.", "structure": {"cell": {"a": 6.15, "c": 5.884}, "sites": [["Nd", "2c", "1/3", "2/3", 0.25], ["Cr", "2a", 0, 0, 0], ["Ge", "6h", 0.8045, 0.609, 0.25]], "relaxed_in": "r²SCAN", "starting_structure": "a measured one from the Crystallography Open Database"}, "values": {"resistivity_300K_microohm_cm": null}, "measured": ["The measured Curie temperature of its Cr atoms is 122 K, by neutron diffraction, on a powder (Lemoine et al., Journal of Magnetism and Magnetic Materials, 2013)."], "ground_state": {"method": "r²SCAN", "program": "our DFT code", "energy_above_hull_meV_per_atom": 50, "magnetic_order_without_4f_moments": "antiferromagnetic"}, "notes_on_the_results": {"notes": ["No value is given. PBEsol loses or turns 47% of its moments, so the response would be of another state than the ground state's. Either state may be the real one.", "The run's numbers follow all the same. They may be far off.", "Our DFT code relaxed the crystal again in PBEsol, starting from the ground state's magnetic order, where its volume is 6.4% smaller and its cell's proportions change by 4%. The moments within its atoms' spheres are 48% below the ground state's. Linear response gave its harmonic phonons and their coupling to each spin's electrons, on a mesh that stands for a supercell 11 Å wide.", "With the spins held as they came out, the Boltzmann equation gives a perfect crystal 111 μΩ cm from phonons at 300 K, as the inverse of its mean conductivity. It is 107 in the plane of a and b, and 118 along c. The mean free path, weighted by the current, is 4.23 nm.", "Carriers, in PBEsol: those of each spin have a plasma energy of 1.54 eV and 0.26 states per eV per atom, with λ = 0.55 and λ_tr = 0.52. λ_tr counts each collision by how much it turns the current.", "The two spins conduct alike along every direction, so the current isn't polarised.", "By Drude's formula, the resistivity is scaled from the plasma energies on the Fermi surface's mesh to the converged ones. On half as many points along each axis of that mesh, it differs by up to 18%. For a spin that carries much of the current, the density of states on the mesh for the Fermi surface is 3% above the converged one, so λ is probably about as much too high. The phonons' own mesh wasn't refined. At q = (0, 0, 0.25) and q = (0.5, 0, 0.25) in the reciprocal axes of the cell that is given, where a distortion would double the magnetic cell, the phonons are merely interpolated, so an instability there could be missed."], "on_the_method": {"known_error": "It leaves out magnons and disorder of the spins, and in our tests it gave 0.24 to 0.79 times the measured resistivities of seven magnets that are ordered at 300 K, and Fe's current a polarisation of 21%, against 77% measured in a film (arXiv:2412.20531), but no crystal in those tests has 4f moments. Those runs had passed the checks that this one failed."}}, "run_times": {"this_property": ["Our DFT code, PBEsol single point (20 atoms, 32 k-points, spin-polarised): 28 s on 4 vCPUs (Intel Xeon).", "Our DFT code, PBEsol single point (20 atoms, 320 k-points, spin-polarised): 13 s on 16 vCPUs (AMD EPYC).", "Our DFT code, PBEsol relaxation (20 atoms, 144 k-points, spin-polarised, 5 steps): 43 s on 16 vCPUs (AMD EPYC).", "Our DFT code, PBEsol DFPT electron–phonon coupling with its ground state and Boltzmann resistivity (20 atoms, 108 k-points, 4-point q-mesh, 2,048-point fine k- and q-mesh, spin-polarised): 2.7 h on 60 vCPUs (Intel Xeon).", "Together these used 160 vCPU-hours."]}}